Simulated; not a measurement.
{"formula": "ZnInAsTe", "space_group": "R3m", "property": "point defect", "of": {"defect": "Mg on In's site"}, "method": {"name": "HSE06 supercell at one k-point, with the atoms held where r²SCAN+rVV10 left them after a search in PBEsol, and corrected for its size", "program": "VASP 6.6.1, with our DFT code for the band gap and the permittivities, and pydefect 0.10.1 for the correction", "known_error": "Only two deep acceptors' levels were checked, which were 0.06 and 0.13 eV deeper than measured."}, "notes": ["Charges from +1 to −1 were calculated, in a supercell of 48 atoms whose images lie 11.4 Å apart. There, at one mean-value k-point, away from Γ, VASP relaxed eight defect structures with PBEsol, and then, with r²SCAN+rVV10, the best at each charge that the defect held. A relaxation stops, often at its first step in the second functional, once it is predicted to gain under 4 meV more in the first or 8 meV in the second, and that gain is counted. One that runs out of steps may have up to 50 meV left. The size correction (after Kumagai and Oba) uses a static permittivity of 12.9.", "Only the nearest neighbours are listed, so longer bonds may be left out.", "A shallow level's depth isn't the hybrid's own, since the model takes its mass and permittivity from the study in r²SCAN.", "The remaining notes are on the crystal's structure and ground state.", "Without spin–orbit coupling, a narrow gap in r²SCAN+rVV10 of a compound of Sb, Te, Hg or Tl can be too wide as well as too narrow.", "With spin–orbit coupling a gap in r²SCAN+rVV10 is usually too narrow, so it needn't be nearer the real one than the gap without."], "caution": "Some of these results are doubtful; see the notes after them.", "values": {"host_band_gap_eV": 1.01, "stable_charges": [0, -1], "transition_levels": [{"charges": "0/-1", "above_valence_band_eV": 0.04, "below_conduction_band_eV": 0.98, "kind": "shallow acceptor"}]}, "structure": {"cell": {"a": 4.303, "c": 21.095}, "sites": [["Zn", "3a", 0, 0, 0], ["In", "3a", 0, 0, 0.4875], ["As", "3a", 0, 0, 0.1149], ["Te", "3a", 0, 0, 0.6227]], "relaxed_in": "r²SCAN+rVV10", "starting_structure": "a calculated one, made by putting other elements into a structure from the Materials Project or the Crystallography Open Database and relaxing it with the learned potential PET-OMat"}, "ground_state": {"method": "r²SCAN+rVV10", "program": "our DFT code", "energy_above_hull_meV_per_atom": 10, "magnetic_order": "none"}, "notes_on_the_results": {"notes": ["VASP then ran HSE06 on two of the defect's structures and on the perfect cell, with the atoms held. Those are the states that were stable in r²SCAN or might become so, and the hybrid hasn't tested any other charge. The valence-band top is the perfect cell's highest level, moved by r²SCAN's step from its k-point to the true top, and the gap of 1.0 eV is HSE06's by our DFT code. These values leave out spin–orbit coupling, which narrows the ground state's gap by 0.19 eV.", "As the Fermi level rises through the gap, the defect's charge goes from 0 to −1. (0/−1) is shallow: no deeper state of its hole was found, and a hydrogen-like model with a calculated band mass of 0.43 free-electron masses binds it by roughly 0.035 eV. No positive state was found to be stable in the gap.", "Counting from the valence-band top, the study from r²SCAN+rVV10's energies, in the same gap, has (0/−1) shallow, about 0.035 eV from the valence-band top by a hydrogen-like model.", "At a charge of −1, it has 3 As at 2.56 Å and 1 Te at 2.77 Å, where In had 3 As at 2.62 Å and 1 Te at 2.85 Å.", "In HSE06 some of the charge is in a band at a charge of 0, so that state is left out.", "These further numbers aren't settled. A state at a charge of 0 isn't counted, since some of the charge is in a band. If it is counted, then by HSE06's own states, at 0 and −1, (0/−1) lies 0.18 eV above the valence-band top. The energy of so spread a hole depends on the cell. At its one k-point, the perfect crystal's highest filled level lies 0.09 eV below the valence-band top, and the hole gains up to 0.10 eV by exchange with itself."]}, "run_times": {"this_property": ["Our DFT code, r²SCAN single point, 2 runs (4 atoms): 5 s (108 k-points) and 6 s (392 k-points) on 4 vCPUs.", "Our DFT code, r²SCAN single point with band energies, 5 runs (4 atoms, 196 k-points): from 7 s (bands at 4 k-points) to 19 s (bands at 150 k-points) on 4 vCPUs, summing to 52 s.", "Our DFT code, HSE06 single point with band energies (4 atoms, 196 k-points, bands at 2 k-points): 53 s on 16 vCPUs (AMD EPYC).", "Our DFT code, r²SCAN DFPT Γ-point phonons, permittivity and Born charges with their ground state (4 atoms, 392 k-points, further k-points of its own for the field's response): 73 s on 16 vCPUs (AMD EPYC).", "pydefect, finite-size charge corrections, 8 runs: 2 to 3 s each on 4 vCPUs, summing to 18 s.", "Its runs, timed or not, include those on the perfect crystal, and the semilocal search for the defect's structures."]}}